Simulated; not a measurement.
{"formula": "Ba2Cu3P4", "space_group": "Ibam", "property": "Seebeck coefficient against doping and temperature", "of": {"carriers": "holes"}, "method": {"name": "Boltzmann equation at a constant relaxation time, on r²SCAN's bands with spin–orbit coupling", "program": "The DFT code and BoltzTraP2 26.3.1", "known_error": "In our tests on six undoped semimetals at 300 K, it had the wrong sign in four, and missed the measured coefficients by 9 to 177 μV/K. In later tests with the DFT code on ScAs and WSi₂, whose bands overlap by over 1 eV, it had the right signs, and missed their small coefficients by up to 7 μV/K. Our only test on a doped crystal whose bands overlap by over 0.1 eV in r²SCAN was Cu₃SbSe₄, which is really a semiconductor, and there it missed measured coefficients by up to 340 μV/K."}, "notes": ["Each mass is that of one parabolic band with as many holes and the same conductivity or Seebeck coefficient. Those are of the holes alone, and count the undoped crystal's own among them.", "The values without an axis are for grains of all orientations side by side.", "While one sign of carrier conducts, the coefficient depends on how the relaxation time changes with energy, and not on its length. The second set of values has scattering in proportion to the density of states, which in doped crystals missed measurements by more, nearly always falling short, and sometimes had the wrong sign. Among undoped semimetals it had the measured sign in CoSi, NbP, NbAs, TaAs and ScAs, but on r²SCAN's bands not in Fe₂VAl.", "Doping only moves the Fermi level in the static crystal's bands, which is crude at 10²¹ per cm³. Phonon drag and polarons are left out, and whether the crystal can be so doped or so heated isn't calculated."], "caution": "Some of these results are doubtful; see the notes after them.", "structure": {"cell": {"a": 9.341, "b": 12.358, "c": 6.193}, "sites": [["Ba", "8j", 0.202, 0.3911, 0], ["Cu", "4a", 0, 0, 0.25], ["Cu", "8g", 0, 0.2187, 0.25], ["P", "8j", 0.1324, 0.1215, 0], ["P", "8j", 0.1329, 0.6613, 0]], "relaxed_in": "r²SCAN", "starting_structure": "a calculated one from the Materials Project"}, "values": {"net_doping_per_cm3": [1e+18, 1e+19, 1e+20, 1e+21], "seebeck_coefficient_microvolt_per_K": {"300 K": [1, 1, 0, -11], "600 K": [0, 0, -1, -12], "900 K": [1, 1, 0, -11]}, "seebeck_coefficient_with_scattering_by_density_of_states_microvolt_per_K": {"300 K": [-17, -17, -18, -17], "600 K": [-22, -22, -23, -21], "900 K": [-26, -26, -26, -26]}, "seebeck_coefficient_by_axis_microvolt_per_K": {"a": {"300 K": [1, 1, 0, -16], "600 K": [-3, -3, -4, -21], "900 K": [-3, -3, -5, -19]}, "b": {"300 K": [4, 4, 3, -5], "600 K": [6, 6, 5, -4], "900 K": [6, 6, 5, -4]}, "c": {"300 K": [-1, -1, -2, -9], "600 K": [1, 1, 0, -6], "900 K": [4, 4, 3, -5]}}, "conductivity_over_relaxation_time_1e18_per_ohm_m_s": {"300 K": [170, 170, 170, 160], "600 K": [160, 160, 160, 160], "900 K": [160, 160, 160, 150]}, "conductivity_over_relaxation_time_by_axis_1e18_per_ohm_m_s": {"a": {"300 K": [230, 230, 230, 220], "600 K": [220, 220, 210, 200], "900 K": [200, 200, 200, 190]}, "b": {"300 K": [110, 110, 110, 110], "600 K": [100, 100, 100, 100], "900 K": [100, 100, 100, 100]}, "c": {"300 K": [180, 180, 180, 170], "600 K": [170, 170, 170, 170], "900 K": [160, 160, 160, 160]}}, "undoped_seebeck_coefficient_microvolt_per_K": {"300 K": 1, "600 K": 0, "900 K": 1}, "undoped_seebeck_coefficient_with_scattering_by_density_of_states_microvolt_per_K": {"300 K": -17, "600 K": -22, "900 K": -26}, "undoped_seebeck_coefficient_by_axis_microvolt_per_K": {"a": {"300 K": 1, "600 K": -3, "900 K": -3}, "b": {"300 K": 4, "600 K": 6, "900 K": 6}, "c": {"300 K": -1, "600 K": 1, "900 K": 4}}, "undoped_conductivity_over_relaxation_time_1e18_per_ohm_m_s": {"300 K": 170, "600 K": 160, "900 K": 160}, "undoped_conductivity_over_relaxation_time_by_axis_1e18_per_ohm_m_s": {"a": {"300 K": 230, "600 K": 220, "900 K": 200}, "b": {"300 K": 110, "600 K": 100, "900 K": 100}, "c": {"300 K": 180, "600 K": 170, "900 K": 160}}, "undoped_carriers_of_each_sign_per_cm3": {"300 K": 1.5e+21, "600 K": 1.6e+21, "900 K": 1.6e+21}, "fermi_level_below_the_valence_band_top_eV": {"300 K": [0.84, 0.84, 0.85, 0.91], "600 K": [0.84, 0.84, 0.84, 0.91], "900 K": [0.83, 0.83, 0.84, 0.9]}, "conductivity_mass_in_electron_masses": {"300 K": [0.6, 0.6, 0.61, 0.67], "600 K": [0.63, 0.63, 0.63, 0.69], "900 K": [0.66, 0.66, 0.67, 0.74]}, "seebeck_mass_in_electron_masses": {"300 K": [0.79, 0.79, 0.79, 0.78], "600 K": [0.74, 0.74, 0.75, 0.76], "900 K": [0.68, 0.68, 0.68, 0.67]}, "highest_power_factor_over_relaxation_time_1e10_W_per_m_K2_s": {"300 K": 0.026, "600 K": 0.0027, "900 K": 0.02}, "doping_at_that_power_factor_per_cm3": {"300 K": 1e+17, "600 K": 1e+17, "900 K": 1e+17}, "seebeck_coefficient_at_that_power_factor_microvolt_per_K": {"300 K": 1, "600 K": 0, "900 K": 1}, "overlap_of_these_bands_eV": 1.3}, "ground_state": {"method": "r²SCAN", "program": "dft", "energy_above_hull_meV_per_atom": 0, "magnetic_order": "none"}, "notes_on_the_results": {"notes": ["The undoped crystal's own electrons and holes change the coefficient by 10 μV/K or more up to 10²¹ per cm³ at 300 K, up to 10²¹ at 600 K and up to 10²¹ at 900 K, and the second set's often at heavier doping and lower temperature too. Those values, of which some even have their sign reversed, hang on the overlap, and on giving electrons and holes the same relaxation time. r²SCAN can close a real gap. HSE06 gives these bands no gap.", "The bands have an overlap of 1.30 eV, against an overlap of 1.28 eV without spin–orbit coupling. A narrow gap or an overlap can change much with the method, and these results with it.", "Within 0.3 eV of their top, the valence bands have maxima at a point near k = (0.08, 1, 0.06) (one valley). Here k is in the reciprocal axes of the conventional cell. Valleys with a barrier of under 15 meV between them count as one.", "BoltzTraP2 interpolated the bands from 652 k-points that symmetry leaves distinct, and misses further points in and around the overlap by about 5 meV.", "If the real crystal has a gap, even HSE06 may leave it too narrow or closed, since the structure was relaxed without one, which can move the bonds that set it.", "The undoped values hang on the overlap, and the coefficient above all on the assumption that electrons and holes have the same relaxation time. At 300 and 900 K the two sets disagree even in its sign, so the bands alone don't settle it.", "The highest power factor is sought among the dopings of 10¹⁷ to 10²¹ per cm³ that give the coefficient the carriers' own sign, and leave the Fermi level within 0.5 eV of the overlap. At 300, 600 and 900 K it is still rising at one of those limits. At 300, 600 and 900 K its coefficient is under 100 μV/K in size, so the carriers' own conduction of heat would leave a poor thermoelectric."]}, "run_times": {"this_property": ["r²SCAN+SOC single point with band energies, 6 runs (18 atoms, 192 k-points): from 44 s (bands at 24 k-points) to 1.9 min (bands at 130 k-points) on 16 vCPUs (AMD EPYC), summing to 9.2 min.", "BoltzTraP2, band interpolation and Boltzmann transport (18 atoms, 13 bands, 652 irreducible k-points): 12 s on 4 vCPUs (AMD EPYC).", "BoltzTraP2, band interpolation and search for valleys (18 atoms, 13 bands, 652 irreducible k-points): 8 s on 4 vCPUs (AMD EPYC).", "Together these used 2.5 vCPU-hours."]}}